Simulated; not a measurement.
{"formula": "MgAl2(PO4)2(OH)2·8H2O", "space_group": "P-1", "property": "relaxed structure and formation energy", "method": {"name": "r²SCAN", "program": "dft", "known_error": "On oxides and halides in our tests, it missed measured formation enthalpies by 0.07 eV per atom and volumes by 1% on average. Its competing phases and elements may have used any of our builds. Put on one zero, their energies agreed within 0.13 meV per atom in nine of ten, but about one magnetic run in fifty ended in another state."}, "notes": ["The hull is built from a list of measured and predicted phases of these elements, in the same method. Most of those were relaxed by a learned potential and then loosely by DFT, which in a few left the potential's cell as it was.", "The formation energy leaves out zero-point energy, which matters with so much hydrogen.", "A label such as Al1 counts that element's sites, in the structure's order.", "Our list of phases has no other structure of this formula, so none was compared.", "The gap in r²SCAN is typically 20 to 30% too narrow, by our tests."], "structure": {"cell": {"a": 5.228, "b": 6.937, "c": 10.152, "alpha": 97.16, "beta": 101.46, "gamma": 110.82}, "sites": [["Mg", "1a", 0, 0, 0], ["Al", "1f", 0.5, 0, 0.5], ["Al", "1h", 0.5, 0.5, 0.5], ["H", "2i", 0.0949, 0.5768, 0.2648], ["H", "2i", 0.0795, 0.6538, 0.8177], ["H", "2i", 0.1679, 0.672, 0.5128], ["H", "2i", 0.1839, 0.393, 0.948], ["H", "2i", 0.3092, 0.9416, 0.2033], ["H", "2i", 0.3294, 0.4077, 0.1], ["H", "2i", 0.312, 0.4963, 0.7225], ["H", "2i", 0.392, 0.3049, 0.6753], ["H", "2i", 0.4653, 0.0056, 0.8796], ["P", "2i", 0.0141, 0.925, 0.6673], ["O", "2i", 0.0785, 0.5101, 0.8051], ["O", "2i", 0.0887, 0.9086, 0.8185], ["O", "2i", 0.1278, 0.2971, 0.4264], ["O", "2i", 0.1833, 0.9545, 0.351], ["O", "2i", 0.2529, 0.3149, 0.0101], ["O", "2i", 0.2918, 0.0462, 0.6295], ["O", "2i", 0.3303, 0.9446, 0.1098], ["O", "2i", 0.3552, 0.7087, 0.4967], ["O", "2i", 0.4568, 0.4612, 0.6854]], "relaxed_in": "r²SCAN", "before_relaxation": {"source": "a measured one from the Crystallography Open Database", "space_group": "P-1", "cell": {"a": 5.246, "b": 6.975, "c": 10.231, "alpha": 97.22, "beta": 101.43, "gamma": 111.03}, "sites": [["Mg", "1a", 0, 0, 0], ["Al", "1f", 0.5, 0, 0.5], ["Al", "1h", 0.5, 0.5, 0.5], ["H", "2i", 0.03, 0.56, 0.24], ["H", "2i", 0.11, 0.63, 0.82], ["H", "2i", 0.21, 0.68, 0.5], ["H", "2i", 0.22, 0.38, 0.96], ["H", "2i", 0.3, 0.94, 0.19], ["H", "2i", 0.34, 0.38, 0.09], ["H", "2i", 0.35, 0.49, 0.71], ["H", "2i", 0.39, 0.32, 0.67], ["H", "2i", 0.49, 0.03, 0.87], ["P", "2i", 0.0136, 0.9258, 0.668], ["O", "2i", 0.0741, 0.5076, 0.808], ["O", "2i", 0.0865, 0.9127, 0.8185], ["O", "2i", 0.1294, 0.2971, 0.4237], ["O", "2i", 0.1829, 0.9544, 0.3524], ["O", "2i", 0.2519, 0.3146, 0.011], ["O", "2i", 0.2911, 0.0442, 0.6301], ["O", "2i", 0.3303, 0.9455, 0.1083], ["O", "2i", 0.3569, 0.7087, 0.4967], ["O", "2i", 0.4526, 0.4596, 0.6823]]}}, "values": {"formation_energy_eV_per_atom": -1.699, "energy_above_hull_meV_per_atom": 0, "cohesive_energy_eV_per_atom": 4.35, "band_gap_eV": 5.79, "gap_is_direct": false, "least_direct_gap_eV": 5.85, "density_g_per_cm3": 2.25, "volume_Å3_per_atom": 8.04, "magnetic_order": "none", "dimensions_of_bonding": 3, "is_polar": false, "nearest_neighbours_Å": {"H–O": 0.97, "P–O": 1.54, "Al–O": 1.86, "Mg–O": 2.05}, "neighbours": {"Mg": "6 O (2 at 2.05, 2 at 2.07 and 2 at 2.09 Å) [MgO₆ octahedron, angles 87 to 93°]", "Al1 and Al2": "6 O at 1.86 to 1.98 Å [AlO₆ octahedron, angles 85 to 95°]", "H1": "1 O at 0.97 Å, facing 1 O at 2.35 Å (O–H···O 151°)", "H2, H7 and H8": "1 O at 0.99 to 1.00 Å, facing 1 O at 1.63 to 1.75 Å (O–H···O 166 to 172°)", "H3, H4, H5 and H9": "1 O at 0.97 to 0.98 Å, facing 1 O at 1.76 to 1.84 Å (O–H···O 159 to 168°)", "H6": "1 O at 0.97 Å, facing 1 O at 2.15 Å (O–H···O 162°)", "P": "4 O (3 at 1.54 and 1 at 1.55 Å)", "O1": "2 H at 0.97 and 0.99 Å (105° apart)", "O2": "1 P at 1.54 Å and 1 Mg at 2.07 Å", "O3, O4 and O6": "1 P at 1.54 to 1.55 Å and 1 Al at 1.88 to 1.93 Å (P–O–Al 130 to 139°)", "O5 and O7": "2 H at 0.97 to 0.98 Å (105 to 106° apart) and 1 Mg at 2.05 to 2.09 Å", "O8": "1 H at 0.97 Å and 2 Al at 1.86 and 1.88 Å (Al–O–Al 136°)", "O9": "2 H at 1.00 Å (104° apart) and 1 Al at 1.98 Å"}, "shortest_distances_of_other_pairs_Å": {"Al–Al": 3.47}, "lowest_mixture_of_other_formulas": [{"formula": "Mg3(PO4)2·8H2O", "space_group": "C2/c", "share_of_atoms": 0.301, "formation_energy_eV_per_atom": -1.695, "structure_is_from": "the Materials Project"}, {"formula": "H2O", "space_group": "Cmc2_1", "share_of_atoms": 0.293, "formation_energy_eV_per_atom": -1.045, "structure_is_from": "the Materials Project"}, {"formula": "Al2(PO4)(OH)3", "space_group": "C2/m", "share_of_atoms": 0.211, "formation_energy_eV_per_atom": -2.349, "structure_is_from": "the Materials Project"}, {"formula": "AlPO4·2H2O", "space_group": "P2_1/c", "share_of_atoms": 0.195, "formation_energy_eV_per_atom": -1.968, "structure_is_from": "the Materials Project"}], "energy_above_that_mixture_meV_per_atom": -3}, "measured": ["Measured at an unlisted temperature: a = 5.246 Å, b = 6.975 Å, c = 10.231 Å, α = 97.22°, β = 101.43° and γ = 111.03° (Leavens and Rheingold, Neues Jahrbuch für Mineralogie, Monatshefte, page 265, 1988; COD 9009349). The relaxed volume is 1.5% smaller. In the measured cell, the relaxed fractional coordinates put every atom but H within 0.05 Å of its measured place, and every H within 0.36 Å. A measured place of H is often rough, above all where it was found with X-rays, which hardly see H and put it too near the atom that it is bonded to.", "Measured: density 2.23 g/cm³ (gordonite)."], "notes_on_the_results": {"notes": ["DFT reaches this structure both by itself and after a learned potential has taken the relaxation's first steps. No distortion of lower symmetry was looked for, except any that an order of spins or orbitals brings, so the crystal may be unstable against one.", "Through its 6 O, Mg shares corners with 2 P. Through its 6 O, Al1 shares corners with 2 Al (Al–O–Al 136°) and 4 P. Through its 6 O, Al2 shares corners with 2 Al (Al–O–Al 136°) and 2 P. Through its 4 O, P shares corners with 1 Mg and 3 Al.", "The formation energy is relative to hcp Mg, fcc Al, H₂ molecules, black P (measured enthalpies usually start from red P or else from white P, which lies higher) and O₂ molecules.", "The relaxed crystal is itself among the listed phases, one from the Materials Project, and the Materials Project or the COD lists a sample in its space group.", "No moments survive from a start with parallel spins.", "The band gap is indirect, from the zone-boundary point k = (0, 0.5, −0.5) to Γ. The least direct gap lies at Γ. Here k is in the reciprocal axes of the conventional cell."]}, "run_times": {"relaxation_and_ground_state": ["The learned potential PET-MAD, first guess at the structure, which DFT may not use (41 atoms): 28 s on 4 vCPUs (AMD EPYC).", "r²SCAN single point, 2 runs (41 atoms, 30 k-points, spin-polarised): 9 to 10 s each on 16 vCPUs (AMD EPYC).", "r²SCAN relaxation, 4 runs (41 atoms): from 10 s (24 k-points, 4 steps) to 16 s (24 k-points, 8 steps) on 16 vCPUs (AMD EPYC), summing to 54 s.", "r²SCAN single point with band energies, 2 runs (41 atoms, 30 k-points): 9 s (bands at 22 k-points) and 14 s (bands at 114 k-points) on 16 vCPUs (AMD EPYC).", "Together these used 27 vCPU-minutes."]}}